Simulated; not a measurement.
{"material": "amorphous SiO₂/largely crystalline HfO₂ with an oxide layer of 50% Ag and 50% Y, at 10.9×10¹⁴ cations/cm²", "family": "thinner and thicker dipole layers between amorphous silica and largely crystalline hafnia", "design": {"dopant": "Ag", "codopant": "Y", "share": 50, "cations": 12}, "added_cations_1e14_per_cm2": {"Ag": 5.44, "Y": 5.44}, "method": "Learned potentials made this structure. NEP89 quenched the two films, and PET-MAD relaxed them, and then, with every mass set to 25 u, melted the middle of the stack at 5000 K, held it at 3200 K for 4.5 ps, cooled it to 1400 K in 9 ps and then to 100 K, and relaxed it. r²SCAN at 500 eV (PAW, Γ point, dipole correction) then relaxed it for up to 12 steps, towards 0.12 eV/Å. Atoms tagged 0 stayed where the potentials put them, and those tagged 2 moved as one body. The undoped stacks' and crystalline oxides' values were calculated beforehand in the DFT code, with the same PAW files. A threshold shift is the vacuum step of a blank, which is the same stack with a layer of HfO₂, less this stack's. The blank's layer has as many cations as this one. What HSE06 adds to the blank is taken from a blank with eight. No cell was tested for whether bonds still join the silica to the hafnia.", "check_against_measurements": "At this dose the method failed its check. With La, Al and Y, mean shifts from the blank were 0.37 V off, where predicting no shift gives 0.29, though the three came out in the measured order. From the stack with no layer, which wasn't the check's zero, they were 0.20 V off. The measured values were interpolated or scaled from other doses, and the other elements and quantities are unchecked at this one. No measured shift was compared for Ag. Measured with Y alone, in other stacks: −0.14 V for 0.1 nm of its oxide, and −0.22 V for 0.7 nm (Zheng et al., IEEE Transactions on Electron Devices, 2022).", "limits": "There is no silicon channel, gate metal or fixed charge, and the layer was put at the interface by hand. The potentials have no explicit long-range electrostatics. PET-MAD's energies favour large dipoles more than r²SCAN's do, so it probably exaggerates differences between layers. The slab's free faces can set its gap. The melt's height is fixed by an assumed volume for each oxide, which the added thickness mostly repeats.", "note": "This is one small glass. Its step scatters from glass to glass by 0.6 to 1.2 V, depending on the layer, so only the mean of many is a prediction. A state's shares are as the DFT code divides it among the atoms, and another division would give other shares.", "zero_of_the_shifts": "The blank only adds HfO₂ to HfO₂, which should shift nothing, yet its vacuum step lies 0.41 ± 0.05 V from that of the stack with no layer, for an unknown cause. So the zero of these shifts is unsure by about that much, and those from the blank were mostly more negative than the measured ones.", "threshold_shift_of_all_cells_V": {"mean": -1.019, "standard_error": 0.088, "cells": 117, "mean_from_the_stack_with_no_layer": -0.579}, "r2SCAN": {"vacuum_step_hafnia_less_silica_eV": 1.271, "slab_gap_eV": 1.896, "highest_filled_state_shares": {"O": 0.66, "Si": 0.0, "Hf": 0.04, "Y": 0.0, "Ag": 0.3}, "lowest_empty_state_shares": {"O": 0.49, "Si": 0.08, "Hf": 0.0, "Y": 0.01, "Ag": 0.42}, "threshold_shift_V": -3.1, "largest_force_left_eV_per_angstrom": 0.111, "dopants": {"Ag": {"effective_coordination_number": 4.0, "oxygen_bond_angstrom": 2.401, "share_of_its_oxygens_on_Si": 0.59, "share_of_its_oxygens_on_Hf": 0.41}, "Y": {"effective_coordination_number": 5.43, "oxygen_bond_angstrom": 2.269, "share_of_its_oxygens_on_Si": 0.24, "share_of_its_oxygens_on_Hf": 0.76}}, "Si_O_Si_bridges": 43, "oxygens_on_one_Si": 10, "O_O_bonds": 0}, "structure_from_the_learned_potentials": {"cell_angstrom": [10.5, 10.5, 30.0], "elements": "O Si O O O O Si O O O Si O O O Si O O Si O Si O Si O O O Si O Si Si O Si Si O O O O Si O O O O O Si O O O O O Si Si Si Si O O O O O O O O Si O O Si Si Si O O Si O Si O O Hf O Hf Hf Hf Hf O Hf O Hf Hf O O Hf O Hf O Hf O Hf O O Hf O O O Hf O Hf O O O O O O O O O O Hf O O O O O O O O O O O Hf Hf Hf O Hf O O Hf O O O O Hf O Hf O Hf O O O Y Y Y Y Y Ag Ag O O O Ag Ag O Y O O O O O O O O Ag Ag", "tags": "010100001001101001000101011101000010001111011110110101011011111010010011112211221221121212112222111112212221122121222111122212211112121112222121111111111111111111111111", "positions_angstrom": [[2.121, 7.28, 5.214], [6.718, 8.776, 9.862], [10.264, 1.556, 7.949], [6.569, 9.174, 14.754], [2.691, 8.242, 7.704], [8.355, 8.876, 6.769], [4.831, 10.38, 6.098], [0.05, 10.174, 5.988], [7.623, 0.955, 13.86], [6.27, 8.581, 8.336], [0.687, 0.964, 6.725], [2.262, 9.245, 11.3], [1.601, 2.809, 9.781], [10.127, 7.461, 5.585], [1.519, 7.824, 11.296], [0.096, 8.623, 8.001], [5.405, 4.219, 6.364], [5.456, 6.092, 10.138], [1.073, 3.748, 7.554], [0.381, 2.865, 8.708], [3.674, 9.359, 5.519], [9.426, 3.117, 11.425], [3.021, 3.514, 5.691], [8.262, 8.243, 10.218], [0.8, 4.905, 5.23], [5.353, 1.855, 17.012], [6.547, 5.43, 13.635], [7.066, 0.14, 15.189], [0.868, 6.426, 5.798], [3.574, 6.613, 16.69], [1.425, 3.586, 5.979], [3.498, 0.993, 8.32], [4.831, 1.484, 5.624], [4.603, 10.494, 7.69], [6.625, 10.29, 10.327], [6.742, 6.724, 6.607], [9.913, 8.779, 6.539], [4.023, 2.496, 7.922], [3.409, 0.672, 9.903], [3.261, 2.686, 14.558], [8.668, 9.534, 12.507], [8.4, 4.105, 12.142], [6.857, 8.356, 6.851], [4.113, 5.8, 10.959], [2.071, 6.646, 12.258], [9.58, 3.181, 9.754], [6.686, 5.34, 10.864], [1.055, 6.288, 7.416], [3.258, 5.498, 12.288], [7.445, 5.433, 12.313], [1.317, 7.613, 8.306], [8.907, 8.148, 11.704], [0.813, 2.128, 5.576], [0.007, 8.002, 11.794], [2.126, 0.716, 7.468], [3.978, 0.239, 12.622], [1.862, 1.377, 11.873], [6.137, 9.443, 5.855], [9.196, 1.558, 11.874], [1.486, 7.199, 9.822], [2.951, 0.225, 11.409], [0.374, 3.525, 12.022], [3.829, 5.664, 13.784], [5.452, 5.758, 6.977], [9.005, 0.503, 13.137], [3.242, 7.932, 6.186], [4.287, 6.706, 6.37], [5.69, 7.68, 10.514], [4.372, 2.923, 6.379], [5.309, 5.519, 8.584], [1.749, 2.924, 11.404], [8.333, 6.818, 12.424], [4.192, 4.393, 21.098], [10.44, 4.266, 17.03], [2.589, 3.374, 22.765], [4.34, 4.789, 23.251], [2.532, 5.15, 19.918], [9.434, 9.361, 20.299], [4.339, 10.036, 23.264], [6.094, 5.901, 22.97], [6.302, 0.06, 19.972], [9.588, 3.371, 22.769], [0.839, 4.786, 23.251], [3.454, 2.035, 20.917], [10.055, 3.246, 18.842], [2.589, 0.649, 22.968], [10.352, 7.346, 18.09], [4.338, 8.662, 24.736], [10.201, 10.089, 16.365], [7.835, 3.413, 24.723], [5.045, 7.305, 18.368], [0.862, 5.06, 15.4], [9.59, 2.12, 24.353], [2.588, 8.623, 22.781], [4.336, 3.417, 24.722], [0.84, 10.034, 23.264], [10.469, 1.096, 17.628], [3.929, 9.007, 18.034], [1.698, 3.205, 16.914], [1.975, 1.559, 17.969], [8.229, 0.28, 16.31], [7.841, 4.786, 23.254], [0.839, 6.221, 24.782], [7.672, 9.657, 21.236], [4.34, 0.978, 24.781], [6.086, 3.376, 22.767], [6.087, 8.624, 22.781], [1.022, 4.95, 21.131], [7.697, 4.963, 21.175], [0.84, 0.976, 24.782], [0.842, 3.415, 24.721], [8.375, 0.634, 19.597], [2.59, 7.368, 24.36], [5.41, 3.438, 16.693], [7.845, 6.22, 24.784], [9.589, 0.643, 22.973], [6.091, 0.649, 22.97], [0.684, 9.786, 21.073], [1.068, 5.564, 18.464], [7.464, 3.468, 18.977], [9.488, 9.172, 18.138], [9.591, 5.899, 22.966], [9.588, 8.62, 22.779], [4.339, 6.222, 24.78], [6.118, 4.004, 20.415], [7.838, 10.034, 23.266], [6.09, 2.124, 24.351], [1.52, 8.342, 18.541], [2.588, 8.431, 16.725], [5.364, 2.065, 20.346], [10.173, 0.392, 14.264], [2.59, 2.125, 24.35], [4.431, 10.325, 21.08], [2.588, 5.901, 22.966], [6.37, 1.19, 18.077], [2.754, 3.166, 19.363], [8.574, 1.95, 18.122], [7.84, 0.975, 24.786], [9.591, 7.367, 24.36], [0.84, 8.662, 24.736], [6.091, 7.37, 24.362], [9.592, 7.316, 19.98], [7.835, 8.661, 24.737], [8.725, 3.324, 16.495], [5.271, 7.316, 14.856], [9.597, 4.934, 20.158], [2.98, 4.537, 15.702], [7.077, 4.851, 17.228], [2.686, 9.029, 20.294], [5.998, 9.839, 12.506], [0.984, 2.315, 14.42], [0.424, 8.145, 16.142], [5.734, 1.05, 15.566], [2.837, 3.949, 11.966], [0.511, 6.879, 14.201], [8.318, 0.81, 9.393], [3.535, 6.896, 19.812], [3.563, 0.546, 14.847], [2.412, 0.768, 19.76], [9.113, 5.755, 17.66], [3.644, 8.812, 15.022], [3.831, 1.359, 17.156], [5.77, 5.455, 19.02], [1.813, 10.478, 16.348], [6.212, 6.829, 16.716], [6.195, 8.691, 19.27], [5.348, 3.507, 13.957], [6.934, 7.263, 21.022]]}, "structure_after_r2SCAN": {"cell_angstrom": [10.5, 10.5, 30.0], "elements": "O Si O O O O Si O O O Si O O O Si O O Si O Si O Si O O O Si O Si Si O Si Si O O O O Si O O O O O Si O O O O O Si Si Si Si O O O O O O O O Si O O Si Si Si O O Si O Si O O Hf O Hf Hf Hf Hf O Hf O Hf Hf O O Hf O Hf O Hf O Hf O O Hf O O O Hf O Hf O O O O O O O O O O Hf O O O O O O O O O O O Hf Hf Hf O Hf O O Hf O O O O Hf O Hf O Hf O O O Y Y Y Y Y Ag Ag O O O Ag Ag O Y O O O O O O O O Ag Ag", "tags": "010100001001101001000101011101000010001111011110110101011011111010010011112211221221121212112222111112212221122121222111122212211112121112222121111111111111111111111111", "positions_angstrom": [[2.121, 7.28, 5.214], [6.718, 8.726, 9.862], [10.264, 1.556, 7.949], [6.607, 8.902, 14.533], [2.691, 8.242, 7.704], [8.355, 8.876, 6.769], [4.831, 10.38, 6.098], [0.05, 10.174, 5.988], [7.545, 0.792, 13.709], [6.27, 8.581, 8.336], [0.687, 0.964, 6.725], [2.257, 9.143, 11.275], [1.6, 2.71, 9.75], [10.127, 7.461, 5.585], [1.518, 7.72, 11.284], [0.096, 8.623, 8.001], [5.405, 4.219, 6.364], [5.445, 6.053, 10.141], [1.073, 3.748, 7.554], [0.381, 2.865, 8.708], [3.674, 9.359, 5.519], [9.423, 3.038, 11.38], [3.021, 3.514, 5.691], [8.239, 8.121, 10.136], [0.8, 4.905, 5.23], [5.276, 1.548, 16.823], [6.534, 5.275, 13.571], [7.008, -0.11, 15.002], [0.868, 6.426, 5.798], [3.526, 6.348, 16.453], [1.425, 3.586, 5.979], [3.498, 0.993, 8.32], [4.831, 1.484, 5.624], [4.603, 10.494, 7.69], [6.613, 10.232, 10.34], [6.742, 6.724, 6.607], [9.913, 8.779, 6.539], [4.023, 2.496, 7.922], [3.396, 0.607, 9.87], [3.266, 2.48, 14.353], [8.629, 9.432, 12.359], [8.384, 4.004, 12.088], [6.857, 8.356, 6.851], [4.095, 5.75, 10.927], [2.033, 6.513, 12.215], [9.583, 3.208, 9.715], [6.682, 5.279, 10.816], [1.055, 6.288, 7.416], [3.221, 5.373, 12.226], [7.439, 5.326, 12.268], [1.317, 7.613, 8.306], [8.896, 8.034, 11.622], [0.813, 2.128, 5.576], [-0.012, 7.908, 11.687], [2.126, 0.716, 7.468], [4.008, 0.146, 12.52], [1.827, 1.243, 11.821], [6.137, 9.443, 5.855], [9.158, 1.466, 11.752], [1.517, 7.136, 9.789], [2.942, 0.123, 11.364], [0.369, 3.414, 11.984], [3.819, 5.469, 13.696], [5.452, 5.758, 6.977], [8.953, 0.391, 13.012], [3.242, 7.932, 6.186], [4.287, 6.706, 6.37], [5.67, 7.637, 10.494], [4.372, 2.923, 6.379], [5.309, 5.519, 8.584], [1.736, 2.793, 11.38], [8.341, 6.703, 12.355], [4.096, 4.034, 20.834], [10.354, 3.952, 16.798], [2.515, 2.985, 22.499], [4.265, 4.399, 22.985], [2.456, 4.824, 19.675], [9.362, 9.035, 20.06], [4.265, 9.646, 22.998], [6.019, 5.511, 22.704], [6.226, -0.256, 19.76], [9.514, 2.981, 22.503], [0.765, 4.396, 22.985], [3.375, 1.702, 20.692], [9.992, 2.958, 18.592], [2.515, 0.259, 22.702], [10.286, 7.038, 17.834], [4.264, 8.272, 24.47], [10.14, 9.808, 16.166], [7.761, 3.024, 24.458], [4.966, 6.999, 18.169], [0.804, 4.654, 15.096], [9.516, 1.73, 24.087], [2.514, 8.233, 22.515], [4.261, 3.027, 24.456], [0.766, 9.645, 22.998], [10.397, 0.804, 17.421], [3.856, 8.706, 17.817], [1.632, 2.895, 16.684], [1.881, 1.279, 17.802], [8.172, -0.0, 16.112], [7.767, 4.397, 22.988], [0.764, 5.831, 24.516], [7.593, 9.309, 20.972], [4.266, 0.588, 24.515], [6.012, 2.987, 22.501], [6.012, 8.234, 22.515], [0.943, 4.616, 20.861], [7.613, 4.619, 20.921], [0.766, 0.587, 24.517], [0.768, 3.025, 24.456], [8.324, 0.33, 19.377], [2.515, 6.978, 24.094], [5.344, 3.128, 16.481], [7.77, 5.831, 24.518], [9.515, 0.254, 22.707], [6.017, 0.259, 22.704], [0.614, 9.422, 20.814], [1.016, 5.245, 18.179], [7.399, 3.169, 18.738], [9.447, 8.878, 17.9], [9.516, 5.509, 22.7], [9.513, 8.23, 22.513], [4.265, 5.832, 24.514], [6.031, 3.673, 20.165], [7.764, 9.644, 23.0], [6.015, 1.735, 24.085], [1.458, 8.002, 18.293], [2.526, 8.154, 16.502], [5.273, 1.737, 20.082], [10.142, 0.253, 14.092], [2.516, 1.735, 24.084], [4.365, 9.979, 20.823], [2.514, 5.511, 22.7], [6.311, 0.883, 17.864], [2.653, 2.836, 19.131], [8.498, 1.643, 17.913], [7.765, 0.586, 24.52], [9.517, 6.977, 24.094], [0.765, 8.272, 24.47], [6.017, 6.98, 24.096], [9.513, 6.988, 19.702], [7.76, 8.271, 24.472], [8.641, 3.001, 16.261], [5.224, 7.08, 14.73], [9.51, 4.643, 19.93], [2.942, 4.264, 15.559], [7.008, 4.553, 17.009], [2.609, 8.7, 20.06], [5.91, 9.555, 12.458], [0.862, 2.228, 14.38], [0.366, 7.865, 15.89], [5.641, 0.724, 15.389], [2.84, 3.835, 11.841], [0.146, 6.465, 14.072], [8.242, 0.812, 9.404], [3.449, 6.573, 19.587], [3.433, 0.338, 14.723], [2.327, 0.442, 19.558], [9.049, 5.462, 17.353], [3.622, 8.601, 14.818], [3.751, 1.074, 16.982], [5.658, 5.117, 18.777], [1.742, 10.189, 16.156], [6.162, 6.544, 16.541], [6.131, 8.398, 19.008], [5.342, 3.272, 13.806], [6.864, 6.918, 20.762]]}, "run_times": ["melt and quench of 2 cells with the learned potential PET-MAD, 64 runs (168 atoms): 2,908 to 5,626 s each on 4 vCPUs (AMD EPYC, Intel Xeon).", "r²SCAN relaxation, 120 runs (168 atoms): 112 to 866 s each on 16 vCPUs (AMD EPYC, Intel Xeon).", "HSE06 single point, 4 runs (168 atoms): 666 to 1,757 s each on 16 vCPUs (AMD EPYC, Intel Xeon)."]}